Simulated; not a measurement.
{"film": "amorphous In–Ga–Zn oxide (In:Ga:Zn = 2:3:1)", "defect": "two H in an oxygen vacancy", "method": "Plane-wave PAW DFT in VASP 6.6.1, with the potentials In_d, Ga_d_GW, Zn, O and H, at 450 eV, in a periodic amorphous cell of about 72 metal atoms, made self-consistent at the one k-point (¼, ¼, ¼). Each run begins with a rough one in PBEsol, which in a charged cell gives a BRMIX warning, as it starts from neutral atoms. Every run is a single point at a structure that r²SCAN relaxed in our DFT code, in a cell that a learned potential had quenched. A defect's structure is a minimum from a search about one site. It needn't be the lowest there, nor its charge the stable one. The cell has one defect for about 100 O, and a uniform background cancels any charge. Its O are matched to the perfect film's by the least movement, which also names any vacant site, and a distance from the defect is from the nearest of that site and its H. r²SCAN and LAK are meta-GGAs, and HSE06 is a screened hybrid. A hyperfine coupling, as ESR or ENDOR sees it, is between the cell's one unpaired electron and a nucleus, with the atoms at rest, scalar relativity and no spin–orbit coupling. It has an isotropic (Fermi contact) part and a dipolar one, and its principal values include both. The core's polarisation is included for O, and left out for the metals. The nuclear g-factors are 5.586 for ¹H, −0.758 for ¹⁷O, 1.231 for ¹¹⁵In, 1.344 for ⁶⁹Ga and 0.350 for ⁶⁷Zn, from PySCF's table. An atom's spin is that within its own sphere, so the atoms' spins add up to less than one, and H's small sphere holds only about 37% of a neutral H atom's. The spread is the share of the atoms over which the spin lies, by the participation ratio of their spins' sizes. The pattern's standard deviation is that in field of all the ESR lines together, resolved splittings included, from the couplings of all the cell's In, Ga and H, taken as those isotopes, over all directions, at a g of 2 and in a much greater field. It isn't one line's width, and where one nucleus gives most of it, ESR may see separate lines. In, Ga and Zn count as bonded to O within 2.65, 2.35 and 2.5 Å, and to H within 2.45, 2.2 and 2.25, and H to O within 1.3.", "film's_making": "The film is modelled by 8 cubic, periodic and stoichiometric cells of 174 atoms, with no surface and no hydrogen of their own. A learned potential cooled each from a melt, at 10 K/ps from 1,900 to 700 K, at no pressure. r²SCAN relaxed the cells to zero pressure, though a cube keeps a shear stress of about 1 GPa, and aged them: it put a vacancy (neutral, and +2) or a proton at each O, or a hydride beside each metal atom, relaxed, undid that and relaxed again, and kept any form that was over 0.04 eV lower with no O–O or metal–metal bond. A wider search can still find lower ones. A sputtered or ALD film isn't made so, and its structure may differ.", "known_errors": "Such a form is almost never the stable one, and many sites have none. Of about 2,100, 99% lay over the mean of the two neighbouring charges in HSE06, and a neutral H atom by 1.7 to 3.2 eV. In eight small radicals in r²SCAN, each element's largest principal values were on average within 3% of those of PySCF with all electrons. In another, whose spin lies in a p orbital of O, r²SCAN's isotropic part there was 50% too large, and HSE06's 4%. At a Zn with spin in its d shell, the core's term that is left out can exceed the isotropic coupling. In six defects' cells in r²SCAN, four k-points moved the largest isotropic coupling by at most 3%, though in three the gap closed, so a larger cell, which wasn't tried, might not hold the electron so. LAK's and HSE06's values are at r²SCAN's structure, and would differ at their own. No second code has repeated a film.", "lab_check": "Against the largest principal values at ten nuclei, of interstitial Zn in ZnSe, H in CaF₂, muonium in MgO and the radicals ZnH, GaO and InO, HSE06's median miss was 5%, with eight within 30%, which passes our bars of 15% and three quarters. r²SCAN's was 5%, and LAK's 6%. But the only Ga and In among them, in GaO and InO, were 46 and 68% too small in HSE06, 30 and 44% in r²SCAN, and 10 and 12% in LAK. We found no measured coupling of a vacancy, or in a film.", "series": "Hyperfine couplings: pairs of H in oxygen vacancies in amorphous In–Ga–Zn oxide (In:Ga:Zn = 2:3:1)", "cell": {"name": "cell 3, site 127", "atoms_with_no_defect": "In24 Ga36 Zn12 O102", "side_Å": 12.95, "film's_density_g/cm³": 5.81}, "charge": "+1", "hydrogen_is": "H₂", "metals_about_the_vacant_site_in_the_perfect_film": "InGa2Zn", "atoms_within_4_Å_of_the_defect_or_described_below,_by_their_numbers_in_this_cell,_xyz_in_Å": "the vacant site: -1.28 0.15 -1.04; H 173: 0.00 0.00 0.00; H 174: 0.40 0.50 -0.38; Ga 44: -2.92 -0.13 -2.29; O 75: 0.36 2.76 -0.67; Ga 37: -1.26 2.15 0.08; In 4: 0.09 -1.13 -2.48; O 74: -0.49 -1.95 1.28; O 126: -1.68 1.00 1.40; O 153: 1.19 0.67 -2.69; O 92: -2.62 2.31 -1.15; O 103: 1.39 -1.92 -0.95; O 72: 1.88 -0.21 1.77; O 158: -3.91 0.15 -0.69; Zn 67: -2.09 -0.88 1.48; O 86: -1.14 -2.55 -1.50; Zn 62: 2.78 -0.86 0.13; Ga 40: 0.64 -1.26 2.56; Ga 29: 0.70 2.47 -2.56; Ga 24: 0.02 -3.10 -0.13; O 87: -1.33 -0.94 -4.09; O 166: -0.83 2.39 -3.53; O 171: -3.27 1.20 -3.58; Ga 50: -2.47 2.94 -2.93; O 130: 3.70 -0.30 -1.60; O 143: -4.02 -1.60 -2.70; Ga 51: 1.05 4.06 0.48; Ga 43: 2.93 0.27 -3.18; Ga 46: -4.55 2.01 -0.63; O 82: 0.56 3.51 2.21; O 119: -3.55 -2.08 1.36; In 12: -4.78 -1.76 -0.35; Ga 56: -0.65 -2.35 -5.14", "electrons": "one more than O²⁻, OH⁻, H⁻ and H₂ need", "energy_over_the_mean_of_the_two_neighbouring_charges'_forms_in_HSE06_in_dft,_which_is_positive_if_this_form_is_never_the_stable_one_eV": 1.25, "spin's_spread": {"r²SCAN": 0.034, "LAK": 0.032, "HSE06": 0.03}, "atom_with_the_most_spin_in_its_sphere": {"r²SCAN": "Ga 44", "LAK": "Ga 44", "HSE06": "Ga 44"}, "nuclei,_which_are_any_H_and_the_atoms_with_the_most_spin_or_contact_density": [{"nucleus": "¹H of atom 174", "neighbours_(and_how_many_O_each_metal_has)": "no metal; nearest O at 2.27 and 2.44 Å; H at 0.748 Å", "spin_in_s,_p_and_d": {"r²SCAN": "0.005 0.000 0.000", "LAK": "0.005 0.000 0.000", "HSE06": "0.005 0.000 0.000"}, "isotropic_coupling_MHz": {"r²SCAN": 20.9, "LAK": 21.5, "HSE06": 18.8}, "principal_values_MHz": {"r²SCAN": [18.2, 20.7, 23.9], "LAK": [18.7, 21.3, 24.5], "HSE06": [15.9, 18.2, 22.4]}}, {"nucleus": "¹H of atom 173", "neighbours_(and_how_many_O_each_metal_has)": "no metal; nearest O at 2.39 and 2.41 Å; H at 0.748 Å", "spin_in_s,_p_and_d": {"r²SCAN": "0.004 0.001 0.000", "LAK": "0.004 0.001 0.000", "HSE06": "0.003 0.001 0.000"}, "isotropic_coupling_MHz": {"r²SCAN": 14.3, "LAK": 14.6, "HSE06": 12.5}, "principal_values_MHz": {"r²SCAN": [11.0, 13.9, 18.0], "LAK": [11.3, 14.2, 18.4], "HSE06": [9.0, 11.6, 16.8]}}, {"nucleus": "⁶⁹Ga of atom 44", "neighbours": "O at 1.88, 1.89 and 1.90 Å; nearest metal Ga at 3.02 Å", "from_the_defect_Å": 2.08, "in_the_perfect_film": "O at 1.83, 1.88, 1.88 and 1.88 Å; nearest metal Ga at 3.01 Å", "moved_from_there_Å": 0.47, "spin_in_s,_p_and_d": {"r²SCAN": "0.124 0.107 0.004", "LAK": "0.130 0.109 0.003", "HSE06": "0.128 0.109 0.006"}, "isotropic_coupling_MHz": {"r²SCAN": 2420, "LAK": 2573, "HSE06": 2476}, "principal_values_MHz": {"r²SCAN": [2353, 2354, 2553], "LAK": [2500, 2501, 2719], "HSE06": [2406, 2407, 2614]}}, {"nucleus": "¹⁷O of atom 158", "neighbours_(and_how_many_O_each_metal_has)": "Ga at 1.90 Å (3 O), Ga at 1.96 Å (5 O), In at 2.13 Å (5 O)", "from_the_defect_Å": 2.66, "in_the_perfect_film": "Ga at 1.88 Å (5 O), Ga at 1.88 Å (4 O), In at 2.21 Å (6 O)", "moved_from_there_Å": 0.43, "spin_in_s,_p_and_d": {"r²SCAN": "0.006 0.047 0.000", "LAK": "0.006 0.052 0.000", "HSE06": "0.006 0.047 0.000"}, "isotropic_coupling_MHz": {"r²SCAN": -52.9, "LAK": -54.2, "HSE06": -52.5}, "principal_values_MHz": {"r²SCAN": [-43.1, -43.4, -72.3], "LAK": [-44.1, -44.5, -74.1], "HSE06": [-42.4, -42.8, -72.2]}}, {"nucleus": "¹⁷O of atom 87", "neighbours_(and_how_many_O_each_metal_has)": "Ga at 1.88 Å (4 O), In at 2.08 Å (6 O), In at 2.16 Å (5 O)", "from_the_defect_Å": 3.24, "in_the_perfect_film": "Ga at 1.87 Å (4 O), In at 2.07 Å (6 O), In at 2.14 Å (6 O)", "moved_from_there_Å": 0.16, "spin_in_s,_p_and_d": {"r²SCAN": "0.011 0.042 0.000", "LAK": "0.011 0.044 0.000", "HSE06": "0.012 0.041 0.000"}, "isotropic_coupling_MHz": {"r²SCAN": -102, "LAK": -102, "HSE06": -106}, "principal_values_MHz": {"r²SCAN": [-93, -94, -119], "LAK": [-94, -94, -119], "HSE06": [-97, -98, -124]}}, {"nucleus": "¹¹⁵In of atom 4", "neighbours": "O at 2.11, 2.12, 2.16, 2.16 and 2.21 Å; nearest metal Ga at 3.02 Å", "from_the_defect_Å": 2.36, "in_the_perfect_film": "O at 2.12, 2.12, 2.14, 2.14, 2.22 and 2.36 Å; nearest metal Ga at 3.06 Å", "moved_from_there_Å": 0.2, "spin_in_s,_p_and_d": {"r²SCAN": "0.016 0.014 0.007", "LAK": "0.014 0.014 0.007", "HSE06": "0.019 0.016 0.007"}, "isotropic_coupling_MHz": {"r²SCAN": 492, "LAK": 396, "HSE06": 517}, "principal_values_MHz": {"r²SCAN": [471, 472, 534], "LAK": [373, 373, 441], "HSE06": [493, 494, 565]}}, {"nucleus": "⁶⁹Ga of atom 56", "neighbours": "O at 1.81, 1.86, 1.86 and 1.88 Å; nearest metal In at 3.02 Å", "from_the_defect_Å": 4.84, "in_the_perfect_film": "O at 1.84, 1.85, 1.87 and 1.87 Å; nearest metal In at 3.07 Å", "moved_from_there_Å": 0.13, "spin_in_s,_p_and_d": {"r²SCAN": "0.005 0.005 0.001", "LAK": "0.005 0.005 0.001", "HSE06": "0.004 0.005 0.001"}, "isotropic_coupling_MHz": {"r²SCAN": 97, "LAK": 89, "HSE06": 83}, "principal_values_MHz": {"r²SCAN": [92, 93, 104], "LAK": [85, 85, 98], "HSE06": [79, 80, 91]}}, {"nucleus": "¹¹⁵In of atom 12", "neighbours": "O at 2.07, 2.13, 2.13, 2.19 and 2.48 Å; nearest metal Ga at 3.09 Å", "from_the_defect_Å": 4.04, "in_the_perfect_film": "O at 2.10, 2.14, 2.19, 2.21, 2.26 and 2.59 Å; nearest metal Ga at 3.06 Å", "moved_from_there_Å": 0.17, "spin_in_s,_p_and_d": {"r²SCAN": "0.003 0.000 0.000", "LAK": "0.003 0.000 0.000", "HSE06": "0.003 0.000 0.000"}, "isotropic_coupling_MHz": {"r²SCAN": 103, "LAK": 73, "HSE06": 83}, "principal_values_MHz": {"r²SCAN": [102, 102, 103], "LAK": [72, 73, 73], "HSE06": [82, 82, 84]}}], "ESR_pattern's_standard_deviation_mT": {"whole": {"r²SCAN": 110.2, "LAK": 111.1, "HSE06": 112.9}, "without_the_nucleus_that_adds_most": {"r²SCAN": 52.8, "LAK": 42.1, "HSE06": 54.3}}, "run_times": ["r²SCAN single point with spin, and hyperfine couplings, in VASP (175 atoms): 2,411 s on 16 vCPUs (AMD EPYC).", "LAK single point with spin, and hyperfine couplings, in VASP (175 atoms): 1,966 s on 16 vCPUs (Intel Xeon).", "HSE06 single point with spin, and hyperfine couplings, in VASP (175 atoms): 5,207 s on 32 vCPUs (AMD EPYC)."]}